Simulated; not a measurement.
{"property": "XPS core-level shifts at a defect", "host": "4H-SiC", "formula": "SiC", "space_group": "P6_3mc", "defect": "B on a site of C next to Si on a site of C", "symbol": "B_C–Si_C(+1)", "charge": 1, "series": ["Core-level shifts of B in 4H-SiC", "Core-level shifts of the host's atoms around a guest on a site of C next to Si on a site of C in 4H-SiC"], "method": "Every value is calculated by DFT, and not measured, in the plane-wave PAW program VASP 6.6.1. The cell has 160 sites, on a lattice from r²SCAN in our DFT code, with one mean-value k-point, a cutoff of 410 eV and the PAW files B_GW, C and Si_GW. The start is the lowest state of this charge in an earlier search of many sites, shapes and spins, in r²SCAN and HSE06. Its relaxation is in the meta-GGA r²SCAN, as a closed shell. That state's bonds, charges and core levels are used to choose at most three atoms, within 5.5 Å of the defect. On that structure, r²SCAN, the screened hybrid HSE06 and the GGA PBEsol give each one's binding energy as the difference of two total energies (ΔSCF), without and with a whole core hole. Its electron leaves the cell, the valence electrons relax, and the atoms and the other core electrons are held. The hole has no spin, and there is no spin–orbit coupling. Such an energy holds a constant of the PAW file, so only its shift is given, from a reference in the same supercell. Our own code aligns each cell with the perfect one by its far atoms' core levels, and takes out the potential of a charged defect's images, as Kumagai and Oba's point charges (Phys. Rev. B 89, 195205) in the crystal's calculated static permittivity. Bader charges are from critic2, with the smooth valence density summed in the whole density's basins, so they can differ from all-electron ones. The warm-ups start from neutral atoms' density, which in a charged cell draws a harmless warning from VASP's mixer (BRMIX).", "definitions": "A positive shift is to a higher binding energy. It's that between two peaks of one sample, with one Fermi level, in the limit of few defects. A defect that moves the Fermi level also moves all the peaks together, which isn't counted. A charged defect's own potential is counted, with no screening by free carriers or by a nearby defect of the other sign. The initial-state part is from the Kohn–Sham core level in the ground state, and the screening part is the rest, which is negative where the electrons screen the hole better than at the reference. The final state is the one that an SCF with a closed shell reached, and there are no satellites, widths or intensities. Few atoms lie beside a dilute defect, so a shift doesn't show that its peak could be seen. A small v is a vacancy.", "lab_check": "This method missed its lab check, whose mark was a mean miss of 25%. On 36 shifts of a host's atom with one or two known bonds changed, r²SCAN's mean miss was 0.63 eV, or 56% of the measured shifts' mean size (59% in HSE06 and 52% in PBEsol). Of the 34 that were measured at 0.3 eV or more, it gave 33 the right sign and 1 almost no shift, but it gave the smaller shift of Si–H in silicon the wrong sign. All are lines of O, C, Si, Ge or As, so no metal's line was checked, and none was measured at a lone defect in a bulk crystal. They are of the same bond at a surface, at an interface or in a film, where its strain, screening and charge differ. Our shift was too large in 13 of the 14 where our defect was charged (mostly O–H), and too small in 15 of the 22 where it was neutral. On 6 shifts between two forms of a guest, mostly in heavily doped or implanted samples, r²SCAN's mean miss was 2.55 eV (89%), with every sign right. Most of that miss is from two shifts in SiO₂ between forms of opposite charge, which it made about 2.5 times too large.", "known_error": "In our tests in r²SCAN, a cell about twice as large moved 35 shifts at 16 charged defects by a mean 0.02 eV (1.5% of their mean size) and at most 0.08, and 12 shifts at 6 neutral ones by a mean 0.04 eV (6%) and at most 0.15, at a deep defect in silicon. A cutoff of 600 eV with harder PAW files for the light elements moved 20 shifts by a mean 0.01 eV (0.7%). Like atoms' core levels in the perfect cells differ by up to 0.04 eV, and mostly by under 0.01, so a shift of under 0.1 eV means little. Searching 61 defects again, with three times the random moves, found a lower state at 7 of their 183 stable charges (4%).", "notes": ["In our test on one pair of gas molecules, the frozen core of this PAW file for B made the B 1s shift 7% larger than all-electron ΔSCF's in PySCF.", "In our tests on a few gas molecules, the frozen core of this PAW file for Si made Si 2p shifts about 10% larger than all-electron ΔSCF's in PySCF with bonds to F or Cl, and about 20% with bonds to O."], "lines": [{"line": "B 1s", "atom": "B2", "which": "the defect's own B", "neighbours_in_r²SCAN": "4 Si at 1.92 to 2.12 Å", "against": "the line of B_Si(-1) in the same crystal", "note": "With the hole the far atoms feel only part of the charge that they do of a hole in the perfect crystal (53% in r²SCAN, 54% in HSE06 and 53% in PBEsol). So some charge may have fallen towards that hole, or another final state may lie close by, and this shift is less sure.", "shift_eV": {"r²SCAN": -1.45, "HSE06": -1.33, "PBEsol": -1.29}, "agreement_between_methods": "The three methods agree on the sign. They span 0.16 eV, or 12% of their mean size.", "parts_in_r²SCAN_eV": {"initial_state": -0.86, "screening": -0.59}, "alignment_and_images_included_in_r²SCAN_eV": 0.78, "reference_sites_in_r²SCAN": [{"neighbours": "4 C at 1.77 to 1.78 Å", "Bader_charge_e": 1.7}]}, {"line": "Si 2p", "atom": "Si1", "which": "part of the defect itself, on no site of Si's own or sharing one", "neighbours_in_r²SCAN": "4 Si at 2.16 to 2.30 Å and 1 B at 2.59 Å", "against": "the mean line of Si's sites in the perfect crystal", "no_value": {"r²SCAN": "With the core hole, the far atoms feel about half of the usual charge or less, by a rough test of ours. So unless a filled defect level is only polarised, the valence band may have given the defect much of an electron, leaving a hole spread over the cell, whose energy this cell can't give."}}, {"line": "C 1s", "atom": "C20", "which": "of the C at and around the defect, the one with the largest initial-state shift, which is on or near a site of its own, 3.3 Å from the nearest part of the defect", "neighbours_in_r²SCAN": "4 Si at 1.89 to 1.91 Å", "against": "the line of C on the same kind of site in the perfect crystal", "shift_eV": {"r²SCAN": 0.5, "HSE06": 0.52, "PBEsol": 0.49}, "shift_from_the_mean_line_of_all_its_sites_eV": {"r²SCAN": 0.53, "HSE06": 0.55, "PBEsol": 0.52}, "agreement_between_methods": "The three methods agree on the sign. They span 0.03 eV, or 6% of their mean size.", "parts_in_r²SCAN_eV": {"initial_state": 0.66, "screening": -0.16}, "alignment_and_images_included_in_r²SCAN_eV": 0.34, "reference_sites_in_r²SCAN": [{"share": 0.5, "neighbours": "4 Si at 1.88 to 1.90 Å", "Bader_charge_e": -2.73, "shift_from_the_mean_eV": -0.03}, {"is_this_atom's": true, "share": 0.5, "neighbours": "4 Si at 1.89 Å", "Bader_charge_e": -2.73, "shift_from_the_mean_eV": 0.03}]}], "structure_in_r²SCAN": {"shape": "One Si lies on a 4-fold site of C, with 4 Si at 2.16 to 2.30 Å and 1 B at 2.59 Å. One B lies on a 4-fold site of C, with 4 Si at 1.92 to 2.12 Å. Those two atoms are 2.59 Å apart. The site of C that holds Si is of kind 2 of 2, which has 4 Si at 1.89 Å in the perfect crystal. The site of C that holds B is of kind 2 of 2, which has 4 Si at 1.89 Å in the perfect crystal.", "largest_force_eV_per_Å": 0.02, "triplet_above_the_closed_shell_at_this_structure_and_k_point_eV": 1.05, "nearest_and_most_shifted_atoms": {"columns": "atom, x, y and z (Å from the defect's middle), and initial-state shift (eV; B 1s, C 1s and Si 2p) from its own site in the perfect crystal, or for one of the defect's own atoms from its reference", "rows": ["Si1 -0.655 -1.117 -0.008 -1.03", "B2 0.655 1.117 0.008 -0.86", "Si3 -1.007 0.849 0.935 +0.32", "Si4 2.310 0.378 0.733 -0.10", "Si5 0.687 1.313 -1.935 -0.13", "Si6 0.642 3.115 0.722 +0.69", "Si7 0.950 -2.321 0.793 -0.13", "Si8 -0.829 -1.305 -2.158 -0.06", "Si9 -2.527 -2.210 0.764 +0.39", "C10 0.762 -0.445 -2.597 +0.18", "C11 2.381 -1.380 0.056 +0.23", "C12 -2.487 1.417 0.052 +0.58", "C13 -0.856 2.227 -2.498 +0.26", "C14 2.257 0.429 2.627 +0.31", "C15 2.244 2.218 -2.476 +0.22", "C16 3.805 1.319 0.065 +0.25", "C17 -0.880 0.501 2.711 +0.59", "C18 2.210 3.946 0.053 +0.61", "Si19 -0.831 -1.331 3.222 +0.58", "C20 -2.360 -3.951 0.047 +0.66", "C21 -3.971 -1.294 0.047 +0.46"]}, "references": {"B_Si(-1)": "One B lies on a 4-fold site of Si, with 4 C at 1.77 to 1.78 Å. The site of Si that holds B is of kind 2 of 2, which has 4 C at 1.89 to 1.90 Å in the perfect crystal."}, "primitive_cell_Å": ["3.0779 0.0000 0.0000", "-1.5390 2.6655 0.0000", "0.0000 0.0000 10.0772"], "supercell_matrix": [[0, 4, 0], [2, -1, -1], [-5, -2, 0]], "nearest_image_Å": 12.3}, "run_times": ["r²SCAN relaxation in VASP, with core levels and a triplet's single point, 2 runs (160 atoms): 277 to 588 s each on 16 vCPUs (AMD EPYC, Intel Xeon).", "r²SCAN relaxation of the perfect cell in VASP, with core levels and Bader charges (160 atoms): 369 s on 16 vCPUs (AMD EPYC).", "r²SCAN single point in VASP, and its Bader charges in critic2, 3 runs (160 atoms): 228 to 243 s each on 16 vCPUs (AMD EPYC, Intel Xeon).", "r²SCAN single points without a core hole and with each, in VASP, from a semilocal warm-up, 4 runs (160 atoms): 379 to 752 s each on 16 vCPUs (AMD EPYC, Intel Xeon).", "HSE06 single point without a core hole, in VASP, from a semilocal warm-up, 3 runs (160 atoms): 400 to 651 s each on 16 vCPUs (AMD EPYC, Intel Xeon).", "HSE06 single point with a core hole, in VASP, from a semilocal warm-up, 5 runs (160 atoms): 523 to 755 s each on 16 vCPUs (AMD EPYC, Intel Xeon).", "PBEsol single points without a core hole and with each, in VASP, from a semilocal warm-up, 3 runs (160 atoms): 192 to 402 s each on 16 vCPUs (AMD EPYC).", "PBEsol single point without a core hole, in VASP, from a semilocal warm-up (160 atoms): 72 s on 16 vCPUs (AMD EPYC)."]}